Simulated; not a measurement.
{"series": "decomposition of an adsorbed fragment, as the site changes (reaction: GeH₂* → GeH* + H*; crystal: Si; face: (001)-2×1; cover of the other sites: none)", "what_changes": "the site", "about": "These values are gathered from the members' own records, and the series may have further members that aren't given here. A pair of members is compared in the methods that have both. The methods disagree on it if two put it in opposite orders, each by more than any stated margin, and it's otherwise too close to tell if one is within that margin. Signs are counted likewise. A percentage is null where the mean size is within the margin. Agreement between methods doesn't show that they're right.", "quantities": [{"quantity": "the barrier from the lowest earlier minimum on the surface to the saddle, in eV", "methods_and_checks": ["Plane-wave PAW DFT on slabs in the DFT code, with no zero-point terms. A learned potential proposed the structures, r²SCAN+rVV10 converged them, and any other method is a single point on those. This sort of step missed our check against measurements. Against a barrier that we estimated from the measured lifetime of SiH₃ on Si(001) and an assumed prefactor, with zero-point terms added and the lowest of our mechanisms, r²SCAN+rVV10 was 0.34 eV too low (36% of its size). On the same structures the error was 0.34 eV (37%) in HSE06-D3(BJ), 0.53 eV (56%) in rev-vdW-DF2, 0.40 eV (43%) in RPBE. RPBE has no dispersion term, so can put a state that dispersion binds, as it does a large adsorbed molecule, far too high. The methods' agreement is therefore also counted without it."], "members": [{"member": "bridging neighbouring atoms of two dimers in one row (Si and Si)", "note": "Its own record lists a doubt.", "r²SCAN+rVV10": 0.81, "HSE06-D3(BJ)": 0.93, "rev-vdW-DF2": 0.51, "RPBE": 0.57}, {"member": "bridging the two atoms of one dimer (Si and Si)", "note": "Its own record lists a doubt.", "r²SCAN+rVV10": 0.79, "HSE06-D3(BJ)": 0.92, "rev-vdW-DF2": 0.69, "RPBE": 0.73}], "agreement": {"margin": 0.03, "all methods but RPBE": {"on_each_member's_sign": {"agree": 2, "disagree": 0}, "on_each_pair's_order": {"agree": 0, "disagree": 0, "too_close_to_tell": 1}}, "all methods": {"on_each_member's_sign": {"agree": 2, "disagree": 0}, "on_each_pair's_order": {"agree": 0, "disagree": 0, "too_close_to_tell": 1}}, "HSE06-D3(BJ) against r²SCAN+rVV10": {"on_each_member's_sign": {"agree": 2, "disagree": 0}, "on_each_pair's_order": {"agree": 0, "disagree": 0, "too_close_to_tell": 1}, "mean_difference": 0.125, "mean_absolute_difference_as_percent_of_the_mean_size": 15.6, "mean_absolute_difference_in_changes_between_members_as_percent_of_their_mean_size": null}, "rev-vdW-DF2 against r²SCAN+rVV10": {"on_each_member's_sign": {"agree": 2, "disagree": 0}, "on_each_pair's_order": {"agree": 0, "disagree": 0, "too_close_to_tell": 1}, "mean_difference": -0.2, "mean_absolute_difference_as_percent_of_the_mean_size": 25.0, "mean_absolute_difference_in_changes_between_members_as_percent_of_their_mean_size": null}, "RPBE against r²SCAN+rVV10": {"on_each_member's_sign": {"agree": 2, "disagree": 0}, "on_each_pair's_order": {"agree": 0, "disagree": 0, "too_close_to_tell": 1}, "mean_difference": -0.15, "mean_absolute_difference_as_percent_of_the_mean_size": 18.8, "mean_absolute_difference_in_changes_between_members_as_percent_of_their_mean_size": null}}}, {"quantity": "the largest rise on the whole way from the reactants to the products, any desorption included, in eV", "methods_and_checks": ["Plane-wave PAW DFT on slabs in the DFT code, with no zero-point terms. A learned potential proposed the structures, r²SCAN+rVV10 converged them, and any other method is a single point on those. This sort of step missed our check against measurements. Against a barrier that we estimated from the measured lifetime of SiH₃ on Si(001) and an assumed prefactor, with zero-point terms added and the lowest of our mechanisms, r²SCAN+rVV10 was 0.34 eV too low (36% of its size). On the same structures the error was 0.34 eV (37%) in HSE06-D3(BJ), 0.53 eV (56%) in rev-vdW-DF2, 0.40 eV (43%) in RPBE. RPBE has no dispersion term, so can put a state that dispersion binds, as it does a large adsorbed molecule, far too high. The methods' agreement is therefore also counted without it."], "members": [{"member": "bridging neighbouring atoms of two dimers in one row (Si and Si)", "note": "Its own record lists a doubt.", "r²SCAN+rVV10": 0.81, "HSE06-D3(BJ)": 0.93, "rev-vdW-DF2": 0.51, "RPBE": 0.57}, {"member": "bridging the two atoms of one dimer (Si and Si)", "note": "Its own record lists a doubt.", "r²SCAN+rVV10": 0.79, "HSE06-D3(BJ)": 0.92, "rev-vdW-DF2": 0.69, "RPBE": 0.73}], "agreement": {"margin": 0.03, "all methods but RPBE": {"on_each_member's_sign": {"agree": 2, "disagree": 0}, "on_each_pair's_order": {"agree": 0, "disagree": 0, "too_close_to_tell": 1}}, "all methods": {"on_each_member's_sign": {"agree": 2, "disagree": 0}, "on_each_pair's_order": {"agree": 0, "disagree": 0, "too_close_to_tell": 1}}, "HSE06-D3(BJ) against r²SCAN+rVV10": {"on_each_member's_sign": {"agree": 2, "disagree": 0}, "on_each_pair's_order": {"agree": 0, "disagree": 0, "too_close_to_tell": 1}, "mean_difference": 0.125, "mean_absolute_difference_as_percent_of_the_mean_size": 15.6, "mean_absolute_difference_in_changes_between_members_as_percent_of_their_mean_size": null}, "rev-vdW-DF2 against r²SCAN+rVV10": {"on_each_member's_sign": {"agree": 2, "disagree": 0}, "on_each_pair's_order": {"agree": 0, "disagree": 0, "too_close_to_tell": 1}, "mean_difference": -0.2, "mean_absolute_difference_as_percent_of_the_mean_size": 25.0, "mean_absolute_difference_in_changes_between_members_as_percent_of_their_mean_size": null}, "RPBE against r²SCAN+rVV10": {"on_each_member's_sign": {"agree": 2, "disagree": 0}, "on_each_pair's_order": {"agree": 0, "disagree": 0, "too_close_to_tell": 1}, "mean_difference": -0.15, "mean_absolute_difference_as_percent_of_the_mean_size": 18.8, "mean_absolute_difference_in_changes_between_members_as_percent_of_their_mean_size": null}}}, {"quantity": "the reaction energy, in eV", "methods_and_checks": ["Plane-wave PAW DFT on slabs in the DFT code, with no zero-point terms. A learned potential proposed the structures, r²SCAN+rVV10 converged them, and any other method is a single point on those. This sort of step missed our check against measurements. Against a barrier that we estimated from the measured lifetime of SiH₃ on Si(001) and an assumed prefactor, with zero-point terms added and the lowest of our mechanisms, r²SCAN+rVV10 was 0.34 eV too low (36% of its size). On the same structures the error was 0.34 eV (37%) in HSE06-D3(BJ), 0.53 eV (56%) in rev-vdW-DF2, 0.40 eV (43%) in RPBE. RPBE has no dispersion term, so can put a state that dispersion binds, as it does a large adsorbed molecule, far too high. The methods' agreement is therefore also counted without it."], "members": [{"member": "bridging neighbouring atoms of two dimers in one row (Si and Si)", "note": "Its own record lists a doubt.", "r²SCAN+rVV10": -0.74, "HSE06-D3(BJ)": -0.71, "rev-vdW-DF2": -0.94, "RPBE": -0.81}, {"member": "bridging the two atoms of one dimer (Si and Si)", "note": "Its own record lists a doubt.", "r²SCAN+rVV10": -0.38, "HSE06-D3(BJ)": -0.27, "rev-vdW-DF2": -0.33, "RPBE": -0.28}], "agreement": {"margin": 0.03, "all methods but RPBE": {"on_each_member's_sign": {"agree": 2, "disagree": 0}, "on_each_pair's_order": {"agree": 1, "disagree": 0}}, "all methods": {"on_each_member's_sign": {"agree": 2, "disagree": 0}, "on_each_pair's_order": {"agree": 1, "disagree": 0}}, "HSE06-D3(BJ) against r²SCAN+rVV10": {"on_each_member's_sign": {"agree": 2, "disagree": 0}, "on_each_pair's_order": {"agree": 1, "disagree": 0}, "mean_difference": 0.07, "mean_absolute_difference_as_percent_of_the_mean_size": 12.5, "mean_absolute_difference_in_changes_between_members_as_percent_of_their_mean_size": 22.2}, "rev-vdW-DF2 against r²SCAN+rVV10": {"on_each_member's_sign": {"agree": 2, "disagree": 0}, "on_each_pair's_order": {"agree": 1, "disagree": 0}, "mean_difference": -0.075, "mean_absolute_difference_as_percent_of_the_mean_size": 22.3, "mean_absolute_difference_in_changes_between_members_as_percent_of_their_mean_size": 69.4}, "RPBE against r²SCAN+rVV10": {"on_each_member's_sign": {"agree": 2, "disagree": 0}, "on_each_pair's_order": {"agree": 1, "disagree": 0}, "mean_difference": 0.015, "mean_absolute_difference_as_percent_of_the_mean_size": 15.2, "mean_absolute_difference_in_changes_between_members_as_percent_of_their_mean_size": 47.2}}}]}